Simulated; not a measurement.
{"formula": "Mg6Pt2Ga", "space_group": "Immm", "property": "optical response and colour of a metal", "method": {"name": "r²SCAN", "program": "dft", "known_error": "In our tests on 21 metals, its reflectance near 633 nm missed the measured one by 4 percentage points in the median, but by 19 to 28 in copper, TiN and AuAl₂, and in an earlier test by 38 in VN."}, "notes": ["The spectrum is that of independent particles, without local fields or spin–orbit coupling. The free electrons' damping isn't calculated, but taken as 0.1 eV. The transitions between bands are smeared by 0.1 eV, and their lifetimes, which would smooth peaks and dips, are left out.", "A reflectance is a flat surface's at normal incidence, and the colour is that of its mirror reflection in daylight. They and ε are means over polarisations. The film is free-standing and has that mean ε, and the sunlight is AM1.5G. The sphere is far smaller than the wavelength, and a value for a range is a mean over photon energy.", "The lowest plasmon is taken as the first energy at which ε₁ rises through zero with an ε₂ under 2, or under 5 if that zero is sharp. The strongest peak of energy loss can lie far higher. Over 8 eV ε₁ often grazes zero, so the plasmon can be many eV wide, and another zero could have counted. Its energy hasn't been tested against measurement."], "values": {"unscreened_plasma_energy_of_free_electrons_eV": 4.27, "least_unscreened_plasma_energy_over_polarisations_eV": 3.78, "polarisation_of_plasmon_and_onset": "along a", "lowest_plasmon_eV": 10.57, "interband_onset_eV": null, "reflectance_percent": {"450 nm": 69, "550 nm": 76, "633 nm": 76, "650 nm": 76}, "permittivity_at_633_nm": {"ε1": -18, "ε2": 16}, "interband_ε2": {"0.5 eV": 142, "0.75 eV": 62, "1 eV": 45, "1.25 eV": 36, "1.5 eV": 26, "2 eV": 15, "3 eV": 6.8, "5 eV": 3.3}, "plasmonic_quality_−ε1/ε2_at_633_nm": 1.1, "colour_CIELAB": {"L*": 90, "a*": -1, "b*": 5, "C*": 5}, "sunlight_absorbed_by_an_opaque_piece_percent": 23, "daylight_through_a_10_nm_film_percent": 28, "width_of_hyperbolic_range_eV": 0.0, "absorption_of_a_small_sphere_in_water_um2_per_um3": {"400 to 700 nm": 18, "700 to 1350 nm": 2.9}, "mean_interband_ε2_from_800_to_2500_nm": 53}, "structure": {"cell": {"a": 8.222, "b": 8.569, "c": 10.043}, "sites": [["Mg", "8l", 0, 0.1857, 0.1528], ["Mg", "8m", 0.3014, 0, 0.2504], ["Mg", "8n", 0.3108, 0.3009, 0], ["Pt", "4e", 0.1992, 0, 0], ["Pt", "4i", 0, 0, 0.3603], ["Ga", "2b", 0, 0.5, 0.5], ["Ga", "2d", 0.5, 0, 0.5]], "relaxed_in": "r²SCAN", "starting_structure": "a guess, made by putting other elements into a known structure and scaling its cell"}, "ground_state": {"method": "r²SCAN", "program": "dft", "energy_above_hull_meV_per_atom": 80, "magnetic_order": "none"}, "notes_on_the_results": {"notes": ["The free electrons' plasma energy is 4.27 eV (4.8 along a, 3.8 along b and 4.2 along c). The plasmon is given for light polarised along a, where the crystal conducts best. With the transitions between bands, the lowest plasmon lies at 10.57 eV, where that polarisation's ε₁ rises through zero and ε₂, with the free electrons' part, is 1.0.", "For light polarised along a, the ε₂ of the transitions between bands is already over 1 at 0.3 eV, the lowest energy that is looked at, so no onset is given. A clear window, in which it stays under 1 just above the plasmon, is looked for only where the plasmon lies under 5 eV.", "At 633 nm, depending on the polarisation, it reflects 74% along a, 75% along b and 79% along c, a contrast of 5 points.", "The absorption of a small sphere of it in water has no strong, clear peak between 0.5 and 5 eV, but rises to 158 μm² per μm³ by 5 eV. The sphere's plasmon needs ε₁ near −3.5 and a small ε₂."]}, "run_times": {"this_property": ["r²SCAN single point with independent-particle optics (18 atoms, 192 k-points, 48-point k-mesh for the optics, 232 bands, k·p interpolation between the k-points): 49 s on 16 vCPUs (AMD EPYC)."]}}